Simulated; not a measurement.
{"formula": "In", "space_group": "I4/mmm", "property": "sound speeds, the Debye temperature, and rough estimates of the thermal conductivity", "method": {"name": "Christoffel's equation for sound, starting from the crystal as relaxed in AM05", "program": "VASP 6.6.1", "run_in": "AM05", "by_quantity": ["Debye temperature, longitudinal speed of sound, transverse speed of sound: AM05, from the elastic constants"], "in_general": "The elastic constants, from strained cells in the ground state's own method, give the speeds and the Debye temperature. Cahill's model gives the conductivity of a glass, and Slack's formula a rough one for the crystal, with no scattering calculated and the anharmonicity guessed from Poisson's ratio. In our test on 51 measured crystals, with r²SCAN's elastic constants, Slack's was typically off by a factor of 2.6, either way. The ground state's own program gives the stresses. Our own scripts fit the elastic constants to them, and apply the published formulas."}, "structure": {"cell": {"a": 3.191, "c": 5.025}, "sites": [["In", "2a", 0, 0, 0]], "relaxed_in": "AM05", "starting_structure": "a measured one from the Crystallography Open Database"}, "values": {"longitudinal_sound_speed_of_a_polycrystal_in_km/s": 2.73, "shear_sound_speed_of_a_polycrystal_in_km/s": 1.09, "Debye_mean_of_the_sound_speeds_in_km/s": 1.21, "highest_sound_speed_in_any_direction_in_km/s": 2.99, "lowest_sound_speed_in_any_direction_in_km/s": 0.94, "acoustic_impedance_of_a_polycrystal_in_MRayl": 20.3, "Debye_temperature_from_the_elastic_constants_in_K": 122, "least_lattice_thermal_conductivity_at_300_K_by_Cahill's_model_in_W/(m_K)": 0.31, "lattice_thermal_conductivity_at_300_K_by_Slack's_formula_in_W/(m_K)": null}, "notes_on_the_results": {"notes": ["Sound, from the elastic constants by VASP's AM05: in a polycrystal 2.73 km/s lengthwise and 1.09 in shear, from a bulk modulus of 43.6 GPa, a shear modulus of 8.8 GPa and a density of 7.45 g/cm³. Its acoustic impedance is 20.3 MRayl.", "The three waves' speeds in km/s are 2.99, 0.99 and 0.94 along a; 2.62, 0.99 and 0.99 along c. Over all directions they range from 0.94 to 2.99.", "Debye temperature: 122 K, from a mean speed of 1.21 km/s, which is over the single crystal's directions and weights the slowest waves most.", "Cahill's model gives 0.31 W/(m K) at 300 K for the conductivity that its lattice would have as a glass, which is roughly the least that it could have.", "In AM05 it is a metal, whose electrons carry and scatter heat, so Slack's estimate is left out."]}, "run_times": {"this_calculation": ["The learned potential PET-OMat, finite-difference Hessian to precondition DFT's relaxation, 4 runs (1 atom): 1 s each on 4 vCPUs (AMD EPYC), summing to 4 s.", "VASP, AM05 relaxation in a fixed cell for the elastic constants, 4 runs (1 atom, 26×26×26 k-mesh, 1 step): 60 s to 2.9 min each on 16 vCPUs, summing to 7.3 min.", "Together these used 2.0 vCPU-hours."]}}